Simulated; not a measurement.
{"material": "amorphous SiO₂/largely crystalline HfO₂ with an oxide layer of 50% B and 50% Sc", "family": "dipole layers between amorphous silica and largely crystalline hafnia", "design": {"dopant": "B", "codopant": "Sc", "share": 50}, "added_cations_1e14_per_cm2": {"B": 3.63, "Sc": 3.63}, "method": "Learned potentials made this structure. NEP89 quenched the two films, and PET-MAD relaxed them, and then, with every mass set to 25 u, melted the middle of the stack at 5000 K, held it at 3200 K for 4.5 ps, cooled it to 1400 K in 9 ps and then to 100 K, and relaxed it. r²SCAN at 500 eV (PAW, Γ point, dipole correction) then relaxed it for up to 12 steps, towards 0.12 eV/Å. Atoms tagged 0 stayed where the potentials put them, and those tagged 2 moved as one body. The undoped stacks' and crystalline oxides' values were calculated beforehand in the DFT code, with the same PAW files. A threshold shift is the vacuum step of a blank, which is the same stack with a layer of HfO₂, less this stack's.", "check_against_measurements": "This method missed its check: for six elements, differences between mean shifts were 0.32 V off, where 0.25 was allowed and predicting no change gives 0.44. That supports a large change's direction, and not its size. The other quantities are unchecked. No measured shift was compared for B. Measured with Sc alone, in other stacks: −0.05 V for a whole film of its oxide, with fixed charge taken out (Adachi et al., ECS Transactions 11(4), 157, 2007).", "limits": "There is no silicon channel, gate metal or fixed charge, and the layer was put at the interface by hand. The potentials have no explicit long-range electrostatics. PET-MAD's energies favour large dipoles more than r²SCAN's do, so it probably exaggerates differences between layers. The slab's free faces can set its gap. The melt's height is fixed by an assumed volume for each oxide, which the added thickness mostly repeats.", "note": "This is one small glass. Its step scatters from glass to glass by 0.6 to 1.2 V, depending on the layer, so only the mean of many is a prediction. A state's shares are as the DFT code divides it among the atoms, and another division would give other shares.", "zero_of_the_shifts": "The blank only adds HfO₂ to HfO₂, which should shift nothing, yet its vacuum step lies 0.26 ± 0.05 V from that of the stack with no layer, for an unknown cause. So the zero of these shifts is unsure by about that much, and those from the blank were mostly more negative than the measured ones. This layer's mean shift is negative from the blank and positive from the stack with no layer, so the calculation doesn't show which way it moves a threshold.", "threshold_shift_of_all_cells_V": {"mean": -0.208, "standard_error": 0.075, "cells": 126, "mean_from_the_stack_with_no_layer": 0.061}, "r2SCAN": {"vacuum_step_hafnia_less_silica_eV": -1.173, "slab_gap_eV": 4.29, "highest_filled_state_shares": {"Si": 0.0, "O": 0.95, "Hf": 0.04, "Sc": 0.01, "B": 0.0}, "lowest_empty_state_shares": {"Si": 0.0, "O": 0.42, "Hf": 0.57, "Sc": 0.01, "B": 0.0}, "threshold_shift_V": -0.667, "largest_force_left_eV_per_angstrom": 0.1, "dopants": {"B": {"effective_coordination_number": 2.94, "oxygen_bond_angstrom": 1.373, "share_of_its_oxygens_on_Si": 0.36, "share_of_its_oxygens_on_Hf": 0.64}, "Sc": {"effective_coordination_number": 4.5, "oxygen_bond_angstrom": 2.057, "share_of_its_oxygens_on_Si": 0.25, "share_of_its_oxygens_on_Hf": 0.75}}, "Si_O_Si_bridges": 43, "oxygens_on_one_Si": 10, "O_O_bonds": 0}, "structure_from_the_learned_potentials": {"cell_angstrom": [10.5, 10.5, 29.0], "elements": "Si O O O O Si Si O O O Si O Si O O Si Si O Si Si O O O O O O O Si O O Si O O O O O O O Si O Si Si O O Si O Si O O O O Si O O O O Si O O O Si O O Si O O Si O O Si Si Si O O O O Hf O O Hf Hf O O O O O Hf O O O O O Hf O O O Hf O O O O O O Hf O O Hf Hf Hf O O O O O Hf O O Hf Hf Hf O O Hf O O Hf O O O O Hf Hf O O Hf O Hf O Hf Hf O Hf Hf O Sc Sc O O O O O O B Sc Sc O B O B B O O O O", "tags": "11111010010010001101010101001101001111001001101010010010000111100101101111211121121112111212112221221111212212122111111222222121212211222212222211111111111111111111", "positions_angstrom": [[6.444, 6.625, 16.084], [8.879, 8.705, 10.007], [1.563, 7.095, 11.877], [10.318, 9.58, 12.074], [7.573, 7.8, 15.78], [1.683, 9.349, 6.033], [9.129, 7.108, 9.67], [3.358, 4.165, 8.629], [4.925, 0.256, 5.791], [9.451, 6.507, 11.147], [9.61, 0.079, 6.218], [5.833, 0.377, 8.258], [3.14, 1.876, 11.47], [0.012, 7.313, 8.91], [5.95, 8.423, 5.462], [5.747, 9.278, 8.528], [8.501, 2.157, 10.122], [1.783, 2.764, 11.531], [7.364, 8.308, 6.306], [6.046, 1.762, 11.994], [2.105, 6.207, 7.877], [0.368, 4.747, 12.34], [8.967, 1.576, 6.04], [5.691, 6.621, 17.5], [4.511, 8.769, 7.582], [5.739, 8.825, 10.054], [7.072, 8.589, 7.889], [4.584, 9.181, 5.988], [8.982, 0.694, 10.568], [2.559, 9.413, 14.711], [1.116, 0.447, 8.338], [4.566, 2.48, 11.972], [8.209, 4.13, 6.73], [3.106, 8.949, 5.31], [10.24, 6.898, 13.726], [6.487, 5.31, 13.203], [5.778, 0.118, 11.916], [6.097, 8.083, 12.677], [8.014, 2.541, 6.962], [8.266, 6.064, 8.63], [5.539, 6.584, 13.333], [0.682, 6.831, 7.505], [0.907, 7.991, 6.427], [0.858, 10.26, 9.813], [5.332, 9.097, 11.594], [1.533, 2.036, 8.323], [9.903, 9.885, 10.522], [8.243, 2.182, 8.534], [1.344, 4.843, 9.959], [2.145, 10.183, 7.345], [6.48, 2.259, 6.554], [2.285, 0.255, 13.904], [10.131, 0.107, 7.775], [10.202, 5.732, 6.849], [6.742, 2.119, 13.368], [7.892, 6.78, 6.136], [8.597, 5.654, 7.08], [3.987, 2.076, 7.363], [8.492, 9.428, 5.898], [9.743, 3.172, 10.528], [0.658, 3.832, 11.04], [3.484, 6.474, 10.165], [7.034, 2.336, 10.811], [5.31, 1.259, 6.995], [0.48, 10.253, 5.339], [3.444, 1.68, 9.881], [3.064, 2.584, 8.562], [2.849, 0.581, 12.42], [3.756, 8.671, 11.642], [2.675, 5.5, 9.196], [3.158, 7.156, 11.628], [0.151, 6.347, 12.251], [7.593, 2.574, 19.194], [7.109, 5.147, 15.956], [1.921, 9.34, 21.876], [9.46, 1.393, 17.65], [4.839, 1.246, 16.219], [0.247, 9.764, 16.258], [8.92, 9.34, 21.874], [5.091, 9.428, 19.018], [5.455, 6.22, 19.43], [3.671, 9.014, 23.689], [3.988, 7.768, 19.519], [3.606, 5.327, 20.024], [1.437, 3.048, 18.873], [1.917, 1.368, 21.674], [2.127, 6.888, 19.544], [8.954, 9.204, 18.826], [8.856, 2.92, 15.156], [5.42, 4.089, 21.875], [8.84, 6.762, 17.976], [8.921, 4.092, 21.878], [9.783, 1.02, 15.752], [6.176, 2.694, 16.08], [3.67, 1.321, 23.629], [0.169, 6.574, 23.639], [3.672, 10.453, 22.158], [5.575, 0.005, 14.966], [7.17, 6.572, 23.634], [1.921, 4.092, 21.873], [2.083, 5.604, 17.953], [5.422, 4.037, 18.589], [3.702, 10.448, 20.068], [5.706, 2.064, 19.715], [0.173, 3.762, 23.688], [6.59, 8.037, 19.554], [5.42, 7.868, 23.265], [0.169, 10.455, 22.159], [8.469, 7.364, 19.773], [7.169, 3.762, 23.69], [0.212, 0.383, 20.064], [0.169, 9.016, 23.688], [8.918, 1.368, 21.678], [7.286, 5.588, 20.044], [3.15, 3.924, 18.435], [4.256, 9.288, 17.222], [3.71, 2.494, 19.76], [8.834, 0.796, 19.362], [9.234, 8.562, 16.908], [8.92, 7.868, 23.265], [8.921, 6.62, 21.68], [3.672, 6.572, 23.637], [5.42, 2.617, 23.264], [5.418, 1.367, 21.678], [0.17, 1.322, 23.631], [2.003, 1.252, 19.485], [7.168, 9.014, 23.689], [8.188, 10.174, 16.198], [5.418, 6.615, 21.681], [5.411, 0.923, 18.108], [8.92, 2.617, 23.264], [1.919, 7.869, 23.268], [9.334, 4.139, 17.132], [6.908, 0.193, 20.04], [0.171, 5.207, 22.165], [5.421, 9.339, 21.872], [3.671, 5.206, 22.163], [7.171, 1.321, 23.635], [2.271, 9.306, 16.794], [7.171, 5.204, 22.163], [1.919, 6.62, 21.684], [1.92, 2.617, 23.26], [7.172, 10.455, 22.161], [3.67, 3.763, 23.688], [7.19, 3.746, 17.537], [7.019, 3.726, 14.386], [1.441, 8.21, 18.249], [10.126, 4.891, 14.971], [4.053, 6.34, 12.7], [8.92, 10.49, 13.831], [3.261, 2.916, 16.603], [0.946, 2.331, 15.89], [2.261, 2.274, 15.864], [7.169, 9.555, 14.606], [0.013, 5.583, 17.846], [5.35, 6.939, 14.91], [10.094, 10.328, 13.19], [0.152, 6.078, 19.844], [9.501, 3.973, 15.782], [10.283, 6.26, 14.948], [2.958, 1.435, 14.915], [10.481, 6.946, 16.1], [0.642, 0.529, 13.824], [2.326, 0.555, 17.638]]}, "structure_after_r2SCAN": {"cell_angstrom": [10.5, 10.5, 29.0], "elements": "Si O O O O Si Si O O O Si O Si O O Si Si O Si Si O O O O O O O Si O O Si O O O O O O O Si O Si Si O O Si O Si O O O O Si O O O O Si O O O Si O O Si O O Si O O Si Si Si O O O O Hf O O Hf Hf O O O O O Hf O O O O O Hf O O O Hf O O O O O O Hf O O Hf Hf Hf O O O O O Hf O O Hf Hf Hf O O Hf O O Hf O O O O Hf Hf O O Hf O Hf O Hf Hf O Hf Hf O Sc Sc O O O O O O B Sc Sc O B O B B O O O O", "tags": "11111010010010001101010101001101001111001001101010010010000111100101101111211121121112111212112221221111212212122111111222222121212211222212222211111111111111111111", "positions_angstrom": [[6.226, 7.002, 16.0], [8.898, 8.744, 9.995], [1.395, 7.253, 11.71], [10.256, 9.697, 12.111], [7.281, 8.227, 15.656], [1.683, 9.349, 6.033], [9.109, 7.14, 9.648], [3.358, 4.165, 8.629], [4.925, 0.256, 5.791], [9.341, 6.512, 11.123], [9.61, 0.079, 6.218], [5.833, 0.377, 8.258], [3.128, 1.981, 11.481], [0.012, 7.313, 8.91], [5.95, 8.423, 5.462], [5.747, 9.278, 8.528], [8.499, 2.208, 10.124], [1.779, 2.873, 11.538], [7.364, 8.308, 6.306], [6.027, 1.866, 12.0], [2.105, 6.207, 7.877], [0.352, 4.859, 12.341], [8.967, 1.576, 6.04], [5.499, 7.058, 17.431], [4.511, 8.769, 7.582], [5.732, 8.878, 10.061], [7.072, 8.589, 7.889], [4.584, 9.181, 5.988], [8.985, 0.748, 10.553], [2.298, 9.715, 14.77], [1.116, 0.447, 8.338], [4.557, 2.605, 11.953], [8.209, 4.13, 6.73], [3.106, 8.949, 5.31], [10.139, 7.072, 13.648], [6.157, 5.455, 13.169], [5.722, 0.214, 11.923], [5.882, 8.204, 12.656], [8.014, 2.541, 6.962], [8.266, 6.064, 8.63], [5.263, 6.764, 13.324], [0.682, 6.831, 7.505], [0.907, 7.991, 6.427], [0.859, 10.279, 9.821], [5.205, 9.213, 11.548], [1.533, 2.036, 8.323], [9.896, 9.931, 10.537], [8.243, 2.182, 8.534], [1.323, 4.875, 9.939], [2.145, 10.183, 7.345], [6.48, 2.259, 6.554], [2.104, 0.531, 13.908], [10.131, 0.107, 7.775], [10.202, 5.732, 6.849], [6.7, 2.224, 13.391], [7.892, 6.78, 6.136], [8.597, 5.654, 7.08], [3.987, 2.076, 7.363], [8.492, 9.428, 5.898], [9.725, 3.238, 10.539], [0.63, 3.915, 11.052], [3.439, 6.519, 10.156], [7.034, 2.4, 10.819], [5.31, 1.259, 6.995], [0.48, 10.253, 5.339], [3.437, 1.71, 9.903], [3.064, 2.584, 8.562], [2.828, 0.726, 12.472], [3.617, 8.825, 11.478], [2.675, 5.5, 9.196], [2.997, 7.314, 11.531], [0.057, 6.449, 12.214], [7.298, 3.085, 19.126], [6.908, 5.532, 15.858], [1.589, 9.955, 21.84], [9.129, 1.814, 17.532], [4.516, 1.547, 16.216], [-0.042, 10.193, 16.195], [8.588, 9.955, 21.838], [4.789, 10.031, 19.03], [5.137, 6.786, 19.356], [3.339, 9.629, 23.652], [3.656, 8.332, 19.364], [3.295, 5.882, 19.963], [1.119, 3.619, 18.758], [1.585, 1.982, 21.638], [1.808, 7.392, 19.503], [8.619, 9.716, 18.73], [8.622, 3.36, 15.124], [5.088, 4.703, 21.838], [8.545, 7.246, 17.941], [8.589, 4.707, 21.841], [9.517, 1.437, 15.642], [5.862, 3.056, 16.028], [3.338, 1.936, 23.592], [-0.163, 7.188, 23.603], [3.34, 11.068, 22.122], [5.272, 0.386, 14.902], [6.838, 7.187, 23.598], [1.589, 4.707, 21.836], [1.777, 6.13, 17.891], [5.121, 4.547, 18.53], [3.363, 11.027, 20.039], [5.384, 2.668, 19.688], [-0.159, 4.377, 23.651], [6.261, 8.595, 19.478], [5.088, 8.482, 23.228], [-0.163, 11.07, 22.122], [8.141, 7.911, 19.71], [6.837, 4.377, 23.653], [-0.131, 0.97, 20.023], [-0.163, 9.63, 23.651], [8.586, 1.983, 21.641], [6.947, 6.166, 20.02], [2.856, 4.45, 18.324], [3.974, 10.009, 17.174], [3.373, 3.064, 19.696], [8.507, 1.304, 19.27], [8.922, 9.005, 16.816], [8.588, 8.483, 23.229], [8.589, 7.234, 21.644], [3.34, 7.187, 23.6], [5.088, 3.231, 23.228], [5.086, 1.982, 21.642], [-0.162, 1.937, 23.594], [1.66, 1.839, 19.452], [6.836, 9.628, 23.652], [7.891, 10.62, 16.074], [5.086, 7.23, 21.644], [5.121, 1.488, 18.132], [8.588, 3.232, 23.227], [1.587, 8.484, 23.232], [9.019, 4.557, 17.141], [6.581, 0.743, 20.019], [-0.161, 5.822, 22.129], [5.089, 9.953, 21.836], [3.339, 5.82, 22.127], [6.839, 1.936, 23.599], [1.931, 9.777, 16.825], [6.839, 5.819, 22.126], [1.587, 7.234, 21.647], [1.588, 3.232, 23.224], [6.84, 11.07, 22.125], [3.338, 4.378, 23.652], [6.875, 4.18, 17.453], [6.738, 3.945, 14.372], [1.048, 8.681, 18.222], [10.109, 5.219, 15.11], [3.766, 6.552, 12.722], [8.784, 10.749, 13.732], [2.961, 3.315, 16.552], [0.672, 2.709, 15.781], [1.987, 2.657, 15.808], [6.908, 10.031, 14.473], [-0.299, 6.027, 17.82], [5.06, 7.16, 14.878], [9.975, 10.557, 13.14], [-0.152, 6.558, 19.825], [9.286, 4.364, 15.814], [10.125, 6.588, 14.933], [2.699, 1.755, 14.913], [10.151, 7.391, 16.023], [0.493, 0.851, 13.707], [1.901, 1.024, 17.659]]}, "run_times": ["melt and quench of 2 cells with the learned potential PET-MAD, 64 runs (164 atoms): 2,344 to 6,112 s each on 4 vCPUs (AMD EPYC, Intel Xeon).", "r²SCAN relaxation, 128 runs (164 atoms): 100 to 1,274 s each on 16 vCPUs (AMD EPYC, Intel Xeon).", "HSE06 single point, 4 runs (164 atoms): 484 to 896 s each on 16 vCPUs (AMD EPYC, Intel Xeon)."]}